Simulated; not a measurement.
{"formula": "BaZn3ScGaO7", "space_group": "P6_3mc", "property": "large polarons", "method": {"name": "r²SCAN, by Fröhlich's model and Feynman's solution of it, from the band masses, the Born charges and the vibrations at Γ", "program": "dft", "known_error": "In our tests on six simple semiconductors and halides, the electrons' coupling lay within 20% of the value that follows from measurements in five (listed by Devreese, arXiv:cond-mat/0004497) and was half of it in CuCl (whose measured phonon we took from memory), and holes, edges of d or f bands and compounds of Pb, Bi or Po weren't tested."}, "notes": ["Masses are in electron masses, at the polar phonons' energy from each band edge, and α is the Fröhlich coupling. The model leaves out short-range forces, which can trap a carrier whatever its α.", "The remaining notes are on the crystal's structure and ground state.", "The gap in r²SCAN is typically 20 to 30% too narrow, by our tests."], "caution": "Some of these results are doubtful; see the notes after them.", "values": {"electron_frohlich_coupling": 2.61, "electron_polaron_binding_meV": 110, "electron_polaron_mass_m_e": 0.6, "hole_frohlich_coupling": 7.77, "hole_polaron_binding_meV": null, "hole_polaron_mass_m_e": null, "mean_longitudinal_polar_phonon_meV": 41}, "structure": {"cell": {"a": 6.202, "c": 10.073}, "sites": [["Ba", "2b", "1/3", "2/3", 0], ["Zn", "6c", 0.1728, 0.8272, 0.3207], ["Sc", "2b", "1/3", "2/3", 0.6404], ["Ga", "2a", 0, 0, 0.0717], ["O", "2a", 0, 0, 0.2556], ["O", "6c", 0.1643, 0.8357, 0.5156], ["O", "6c", 0.4916, 0.5084, 0.757]], "relaxed_in": "r²SCAN", "starting_structure": "a calculated one from the Materials Project"}, "ground_state": {"method": "r²SCAN", "program": "dft", "energy_above_hull_meV_per_atom": 0, "magnetic_order": "none"}, "notes_on_the_results": {"notes": ["ε∞ is 3.93 and ε₀ is too large to be sure of, and 1/ε∞ − 1/ε₀, as a mean over directions, is 0.221. The longitudinal polar modes that screen most lie between 11 and 84 meV. One mean stands for them only roughly.", "Electrons, at Γ: the conductivity mass is 0.35, and α uses ⟨√m⟩² = 0.35. Summed over the polar modes, α is 2.61, and with a mean phonon of 41 meV the length √(ħ/2mω) is 16.5 Å. The polaron is bound by 110 meV, and its mass is 0.60.", "Holes, at Γ: the conductivity mass is 3.1, and α uses ⟨√m⟩² = 3.0, over 4 bands. Summed over the polar modes, α is 7.77, and with a mean phonon of 41 meV the length √(ħ/2mω) is 5.6 Å. The polaron is bound by 378 meV, and its mass is 140. With the band's anisotropy, the coupling adds to the polaron's mass, to first order, as α = 9.71 would in a round band. The bands' mixing, which is left out, would make the polaron heavier. By direction and band, the masses run from about 0.71 to 62 or more, so one mass stands for them only roughly. The polaron's binding and mass count as no value, since so strongly coupled a carrier may well trap itself and hop, which a large polaron's model doesn't describe.", "Each band within 0.12 eV of an edge is calculated out to 0.4 Å⁻¹ from it, and interpolated smoothly between the calculated directions. The conductivity mass is from the carriers' mean squared speed in those bands, by Boltzmann's weights. Their kT is set to two fifths of the phonons' energy, so that a parabolic band's current would be carried at that energy.", "For the coupling and the range of masses, a band is taken as a parabola in each direction, which understates α and the polaron's mass where it flattens further out. Where it doesn't reach the phonons' energy, the parabola is fitted where it comes nearest to that, and is rough. In the coupling, a split-off band counts by its Boltzmann factor at 300 K, or is left out if it's over 0.04 eV away and flat in some direction. A polaron's mass is the conductivity mass times the factor that Feynman's whole solution gives for the ellipsoid that best fits its band.", "The lowest vibration at Γ, at 21 cm⁻¹, is too near zero to tell whether the crystal would distort."]}, "run_times": {"this_property": ["r²SCAN DFPT Γ-point phonons, permittivity and Born charges with their ground state (26 atoms, 75 k-points, further k-points of its own for the field's response): 2.0 min on 16 vCPUs (AMD EPYC).", "r²SCAN single point with band energies (26 atoms, 48 k-points, bands at 42 k-points): 18 s on 16 vCPUs (AMD EPYC).", "Together these used 37 vCPU-minutes."]}}